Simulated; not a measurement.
{"formula": "ZnMoO4", "space_group": "P-1", "property": "Raman spectrum", "method": {"name": "harmonic modes at Γ, from force constants, Born charges and Raman tensors by perturbation theory in r²SCAN, with Placzek's formula for a powder's areas at 532 nm and 300 K, off resonance", "program": "The DFT code, with our own scripts for the modes, their symmetries and their areas", "known_error": "In our tests on 40 insulators, half of 110 measured Raman lines were met within 1.4%, and nine in ten within 7%; the line of largest area was the one that is measured strongest in 8 of 10 crystals (whose spectra we took from memory), and no efficiency was set against a measured one."}, "notes": ["Strongest means of largest area. Widths aren't calculated, and a narrow line may stand taller.", "Only a few kinds of bond are examined in naming a mode's motion, so it may also stretch others.", "The remaining notes are on the crystal's structure and ground state.", "In a wide-gap oxide of Ti, V, Nb, Ta, Mo or W, the gap in r²SCAN is typically 0 to 15% below the measured edge of absorption, by our tests."], "values": {"lines_allowed_by_symmetry": 54, "strongest_line_cm-1": 978, "strongest_line_percent_of_area": 20, "strongest_line_efficiency_1e-9_per_cm_per_sr": 220, "total_efficiency_1e-9_per_cm_per_sr": 1100, "lines": [{"frequency_cm-1": 53, "symmetry": "Ag", "area_percent_of_strongest": 4, "kinetic_energy_and_motion": "Mo 39%, O 38%, Zn 23%; shifts MoO₄ groups"}, {"frequency_cm-1": 60, "symmetry": "Ag", "area_percent_of_strongest": 7, "kinetic_energy_and_motion": "O 49%, Mo 34%, Zn 17%; shifts MoO₄ groups"}, {"frequency_cm-1": 72, "symmetry": "Ag", "area_percent_of_strongest": 12, "kinetic_energy_and_motion": "Mo 43%, O 42%, Zn 16%; shifts MoO₄ groups"}, {"frequency_cm-1": 82, "symmetry": "Ag", "area_percent_of_strongest": "<1", "kinetic_energy_and_motion": "O 43%, Zn 32%, Mo 25%"}, {"frequency_cm-1": 82, "symmetry": "Ag", "area_percent_of_strongest": "<1", "kinetic_energy_and_motion": "O 37%, Mo 32%, Zn 30%"}, {"frequency_cm-1": 87, "symmetry": "Ag", "area_percent_of_strongest": 2, "kinetic_energy_and_motion": "O 45%, Mo 29%, Zn 26%"}, {"frequency_cm-1": 96, "symmetry": "Ag", "area_percent_of_strongest": "<1", "kinetic_energy_and_motion": "O 58%, Mo 29%"}, {"frequency_cm-1": 104, "symmetry": "Ag", "area_percent_of_strongest": 1, "kinetic_energy_and_motion": "O 54%, Mo 27%, Zn 18%"}, {"frequency_cm-1": 109, "symmetry": "Ag", "area_percent_of_strongest": "<1", "kinetic_energy_and_motion": "O 51%, Zn 35%"}, {"frequency_cm-1": 112, "symmetry": "Ag", "area_percent_of_strongest": 5, "kinetic_energy_and_motion": "Zn 53%, O 33%"}, {"frequency_cm-1": 121, "symmetry": "Ag", "area_percent_of_strongest": 4, "kinetic_energy_and_motion": "Zn 45%, Mo 30%, O 25%"}, {"frequency_cm-1": 125, "symmetry": "Ag", "area_percent_of_strongest": 2, "kinetic_energy_and_motion": "O 39%, Mo 35%, Zn 25%"}, {"frequency_cm-1": 133, "symmetry": "Ag", "area_percent_of_strongest": 2, "kinetic_energy_and_motion": "Mo 42%, O 38%, Zn 20%; shifts MoO₄ groups"}, {"frequency_cm-1": 147, "symmetry": "Ag", "area_percent_of_strongest": 2, "kinetic_energy_and_motion": "Zn 63%, O 34%"}, {"frequency_cm-1": 151, "symmetry": "Ag", "area_percent_of_strongest": 4, "kinetic_energy_and_motion": "O 61%, Zn 31%"}, {"frequency_cm-1": 169, "symmetry": "Ag", "area_percent_of_strongest": 3, "kinetic_energy_and_motion": "O 49%, Zn 28%, Mo 23%"}, {"frequency_cm-1": 175, "symmetry": "Ag", "area_percent_of_strongest": "<1", "kinetic_energy_and_motion": "O 48%, Zn 38%"}, {"frequency_cm-1": 180, "symmetry": "Ag", "area_percent_of_strongest": "<1", "kinetic_energy_and_motion": "O 51%, Zn 41%"}, {"frequency_cm-1": 194, "symmetry": "Ag", "area_percent_of_strongest": 3, "kinetic_energy_and_motion": "Zn 39%, Mo 31%, O 31%"}, {"frequency_cm-1": 203, "symmetry": "Ag", "area_percent_of_strongest": 1, "kinetic_energy_and_motion": "Zn 50%, O 33%, Mo 17%"}, {"frequency_cm-1": 211, "symmetry": "Ag", "area_percent_of_strongest": 1, "kinetic_energy_and_motion": "O 54%, Zn 35%"}, {"frequency_cm-1": 219, "symmetry": "Ag", "area_percent_of_strongest": 2, "kinetic_energy_and_motion": "O 47%, Zn 37%, Mo 16%"}, {"frequency_cm-1": 232, "symmetry": "Ag", "area_percent_of_strongest": 2, "kinetic_energy_and_motion": "O 58%, Zn 29%"}, {"frequency_cm-1": 234, "symmetry": "Ag", "area_percent_of_strongest": 2, "kinetic_energy_and_motion": "O 52%, Zn 26%, Mo 22%; stretches Zn–O"}, {"frequency_cm-1": 245, "symmetry": "Ag", "area_percent_of_strongest": 2, "kinetic_energy_and_motion": "O 45%, Zn 40%, Mo 15%"}, {"frequency_cm-1": 261, "symmetry": "Ag", "area_percent_of_strongest": 1, "kinetic_energy_and_motion": "O 54%, Zn 32%"}, {"frequency_cm-1": 269, "symmetry": "Ag", "area_percent_of_strongest": "<1", "kinetic_energy_and_motion": "O 78%"}, {"frequency_cm-1": 283, "symmetry": "Ag", "area_percent_of_strongest": "<1", "kinetic_energy_and_motion": "O 76%, Mo 21%; bends MoO₄ groups"}, {"frequency_cm-1": 294, "symmetry": "Ag", "area_percent_of_strongest": 7, "kinetic_energy_and_motion": "O 83%; bends MoO₄ groups"}, {"frequency_cm-1": 300, "symmetry": "Ag", "area_percent_of_strongest": 2, "kinetic_energy_and_motion": "O 93%; bends MoO₄ groups"}, {"frequency_cm-1": 322, "symmetry": "Ag", "area_percent_of_strongest": 14, "kinetic_energy_and_motion": "O 89%; bends MoO₄ groups"}, {"frequency_cm-1": 324, "symmetry": "Ag", "area_percent_of_strongest": 5, "kinetic_energy_and_motion": "O 93%; bends MoO₄ groups"}, {"frequency_cm-1": 331, "symmetry": "Ag", "area_percent_of_strongest": 26, "kinetic_energy_and_motion": "O 88%; bends MoO₄ groups"}, {"frequency_cm-1": 339, "symmetry": "Ag", "area_percent_of_strongest": 22, "kinetic_energy_and_motion": "O 92%; bends MoO₄ groups"}, {"frequency_cm-1": 343, "symmetry": "Ag", "area_percent_of_strongest": 5, "kinetic_energy_and_motion": "O 93%; bends MoO₄ groups"}, {"frequency_cm-1": 347, "symmetry": "Ag", "area_percent_of_strongest": 22, "kinetic_energy_and_motion": "O 92%; bends MoO₄ groups"}, {"frequency_cm-1": 365, "symmetry": "Ag", "area_percent_of_strongest": 6, "kinetic_energy_and_motion": "O 82%; bends MoO₄ groups"}, {"frequency_cm-1": 373, "symmetry": "Ag", "area_percent_of_strongest": 19, "kinetic_energy_and_motion": "O 83%; bends MoO₄ groups"}, {"frequency_cm-1": 389, "symmetry": "Ag", "area_percent_of_strongest": 5, "kinetic_energy_and_motion": "O 90%; bends MoO₄ groups"}, {"frequency_cm-1": 404, "symmetry": "Ag", "area_percent_of_strongest": 9, "kinetic_energy_and_motion": "O 94%; bends MoO₄ groups"}, {"frequency_cm-1": 418, "symmetry": "Ag", "area_percent_of_strongest": 5, "kinetic_energy_and_motion": "O 88%; bends MoO₄ groups"}, {"frequency_cm-1": 446, "symmetry": "Ag", "area_percent_of_strongest": 1, "kinetic_energy_and_motion": "O 93%; bends MoO₄ groups"}, {"frequency_cm-1": 736, "symmetry": "Ag", "area_percent_of_strongest": "<1", "kinetic_energy_and_motion": "O 79%, Mo 21%; stretches Mo–O antisymmetrically"}, {"frequency_cm-1": 762, "symmetry": "Ag", "area_percent_of_strongest": "<1", "kinetic_energy_and_motion": "O 81%, Mo 19%; stretches Mo–O antisymmetrically"}, {"frequency_cm-1": 791, "symmetry": "Ag", "area_percent_of_strongest": 7, "kinetic_energy_and_motion": "O 83%, Mo 16%; stretches Mo–O antisymmetrically"}, {"frequency_cm-1": 821, "symmetry": "Ag", "area_percent_of_strongest": 20, "kinetic_energy_and_motion": "O 82%, Mo 18%; stretches Mo–O antisymmetrically"}, {"frequency_cm-1": 846, "symmetry": "Ag", "area_percent_of_strongest": 15, "kinetic_energy_and_motion": "O 83%, Mo 17%; stretches Mo–O antisymmetrically"}, {"frequency_cm-1": 866, "symmetry": "Ag", "area_percent_of_strongest": 17, "kinetic_energy_and_motion": "O 82%, Mo 18%; stretches Mo–O antisymmetrically"}, {"frequency_cm-1": 888, "symmetry": "Ag", "area_percent_of_strongest": 14, "kinetic_energy_and_motion": "O 82%, Mo 18%; stretches Mo–O antisymmetrically"}, {"frequency_cm-1": 895, "symmetry": "Ag", "area_percent_of_strongest": 9, "kinetic_energy_and_motion": "O 83%, Mo 17%; stretches Mo–O antisymmetrically"}, {"frequency_cm-1": 937, "symmetry": "Ag", "area_percent_of_strongest": 19, "kinetic_energy_and_motion": "O 91%; stretches Mo–O"}, {"frequency_cm-1": 956, "symmetry": "Ag", "area_percent_of_strongest": 54, "kinetic_energy_and_motion": "O 98%; stretches Mo–O symmetrically"}, {"frequency_cm-1": 961, "symmetry": "Ag", "area_percent_of_strongest": 24, "kinetic_energy_and_motion": "O 93%; stretches Mo–O"}, {"frequency_cm-1": 978, "symmetry": "Ag", "area_percent_of_strongest": 100, "kinetic_energy_and_motion": "O 90%; stretches Mo–O"}], "optical_modes_by_where_symmetry_allows_them": {"Raman": "54Ag", "infrared": "51Au"}, "mean_electronic_permittivity": 3.55}, "structure": {"cell": {"a": 6.955, "b": 8.341, "c": 9.695, "alpha": 96.59, "beta": 107.03, "gamma": 101.72}, "sites": [["Zn", "2i", 0.0321, 0.1144, 0.2875], ["Zn", "2i", 0.2537, 0.6951, 0.91], ["Zn", "2i", 0.4661, 0.3054, 0.512], ["Mo", "2i", 0.0224, 0.2962, 0.625], ["Mo", "2i", 0.3003, 0.3969, 0.1602], ["Mo", "2i", 0.4944, 0.0111, 0.2434], ["O", "2i", 0.0221, 0.123, 0.7143], ["O", "2i", 0.0486, 0.268, 0.143], ["O", "2i", 0.1424, 0.272, 0.4837], ["O", "2i", 0.1519, 0.4805, 0.753], ["O", "2i", 0.235, 0.7011, 0.4613], ["O", "2i", 0.2545, 0.5618, 0.0725], ["O", "2i", 0.2642, 0.8668, 0.7625], ["O", "2i", 0.3398, 0.9048, 0.07], ["O", "2i", 0.3506, 0.1374, 0.3179], ["O", "2i", 0.441, 0.2892, 0.0768], ["O", "2i", 0.4466, 0.4776, 0.3501], ["O", "2i", 0.4498, 0.1345, 0.6462]], "relaxed_in": "r²SCAN", "starting_structure": "a measured one from the Crystallography Open Database"}, "ground_state": {"method": "r²SCAN", "program": "dft", "energy_above_hull_meV_per_atom": 0, "magnetic_order": "none"}, "notes_on_the_results": {"notes": ["In the vibration at 978 cm⁻¹, with the largest move of an atom taken as 0.1 Å, the first-order changes of length include −0.02 to +0.11 Å for Mo–O (1.73 to 1.82 Å long, and changing most at 1.73) and −0.09 to +0.01 Å for Zn–O (1.94 to 2.24 Å long, and changing most at 2.06).", "For the three strongest lines, the sites with at least 15% of the kinetic energy are: O8 (40%) and O6 (28%) in the Ag line at 978 cm⁻¹; O5 (42%), O4 (24%) and O1 (22%) in the Ag line at 956 cm⁻¹; O3 (19%) and O10 (17%) in the Ag line at 331 cm⁻¹. An element's sites are numbered in the structure's order.", "A separate calculation of its harmonic spectrum, by frozen waves, found no imaginary mode at its own wavevectors."]}, "run_times": {"this_property": ["r²SCAN DFPT Γ-point phonons, permittivity and Born charges with their ground state (36 atoms, 24 k-points, further k-points of its own for the field's response): 2.0 min on 16 vCPUs (AMD EPYC).", "r²SCAN DFPT Raman tensors and χ⁽²⁾ with their ground state (36 atoms, 12 k-points, further k-points of its own for the field's response): 3.1 min on 16 vCPUs (AMD EPYC).", "Together these used 81 vCPU-minutes."]}}